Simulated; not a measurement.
{"film": "amorphous sp²-bonded BN", "guest": "Co", "charge": "0", "method": "Plane-wave PAW DFT in our DFT code, at Γ, in fixed periodic cells with one added atom of the guest. Many starts were proposed by a learned potential, and r²SCAN found every structure here, with a cutoff of 330 eV, coarse grids and a held total spin. Energies are single points at those structures, with a free spin and the program's search for lower electronic states, in r²SCAN, r²SCAN+rVV10 and PBEsol at 570 eV, and in HSE06 and DD-PBE0 at 510 eV. (The cutoffs are smooth, and the program's warnings quote their upper ends, 10% higher.) Another method may prefer another site, spin or path than r²SCAN's. DD-PBE0 is PBE0 with 1/ε∞ of exact exchange, here 0.27. A full shell with a wide gap was tested for a magnetic state only in r²SCAN. There is no spin–orbit coupling, and no thermal or zero-point term. A cell's highest filled and lowest empty Kohn–Sham levels are given where they lie at the guest, shifted for its images, which can put them outside the gap.", "cells": "The film is modelled by 5 periodic cells, with no surface, which were chosen from 12 for a low energy and a wide gap. Each was built from chosen groups, with no dangling bond, by Wooten, Winer and Weaire's bond switching on our own rough springs, at a chosen 2.1 g/cm³, so its chemistry is assumed, and a deposited film has more defects. The learned potential PET-MAD-S 1.6 then relaxed each, with or without a brief anneal, and kept whichever of 20 or more local disturbances lowered it, and r²SCAN+rVV10 relaxed it to zero stress. This record uses 3 of them.", "check_against_measurements": "This film and charge haven't been checked. In the method's main check, which it missed, singly charged ions' barriers in SiO₂ and As₂Se₃ were about a quarter too low. Six looser comparisons were from 56% too low to 31% too high, and four disputed or doubtful measurements were missed by factors of 2 to 9.", "known_errors": "Cells' barriers scatter by a median 21% of their mean. A missed chain leaves a barrier too high, and a missed site too low. Searched twice as hard from another seed, 11 barriers under 2.8 eV moved by a mean of 7% (37% at worst). Higher ones are usually too high: 11 moved by a mean of 12% (39% at worst), mostly downwards. The RPA, at r²SCAN's structures, differed from 113 full shells' barriers by a mean of 4%, and VASP's r²SCAN from 14 barriers by 1%. In cells four times as large, 9 barriers at charge +1 moved by a mean of 1.4%, and 3 other saddles weren't found again. Real films have rarer and deeper traps, and other defects, than a few small cells do.", "film_alone": {"atoms_in_a_cell": {"B": 66, "N": 66}, "density_g_per_cm3": 2.14, "r²SCAN_permittivity_at_Γ_as_a_median_of_three_cells": {"static": 5.74, "optical": 3.69}, "gap_at_Γ_eV": {"r²SCAN": 2.53, "r²SCAN+rVV10": 2.5, "PBEsol": 1.99, "HSE06": 3.39, "DD-PBE0": 4.33}, "flaws_summed_over_these_cells": {"B with 4 bonds": 2}}, "definitions": "A cell's barrier is the highest top on the lowest chain of hops found that takes the guest from its lowest site to a site at least 10 Å away, and counts from the lowest site. The search, in r²SCAN, pulled the guest from the low sites in many directions, ran elastic bands between some of them, converged the saddles that mattered, and relaxed to both sides of each. The other methods were run only at the first site and r²SCAN's one or two highest tops, so they can miss their own highest. It's that atom's own barrier, with no field and no other defect. The charge is the whole cell's, and the barrier has no correction for its images. The film's strain energy is that of its atoms as they stand, with the guest taken away, over the untouched film. Its lasting change compares the last site with the first, each emptied and relaxed. Two of the film's atoms count as bonded up to 0.33 Å over their covalent radii's sum, unless both are Si, Ge, B or P and they share two or more N, O or C neighbours. A bond is listed as broken or made only if their distance also changes by over 0.5 Å, and a metal's contacts with metals, Si or Ge aren't listed.", "methods_spread_percent_of_r²SCAN's": 14, "methods_agree_on_the_cells'_order": true, "rates": {"about": "log₁₀ of the rate a second of such a move, from each method's mean barrier, with an assumed prefactor of 10¹³ a second, no field, and the film and the charge unchanged. An error of 0.2 eV is 1.5 powers of ten at 400 °C.", "100 °C": {"r²SCAN": -13.5, "r²SCAN+rVV10": -13.3, "PBEsol": -15.9, "HSE06": -12.1, "DD-PBE0": -12.3, "r²SCAN's_slowest_and_fastest_cells": [-20.9, -3.3]}, "400 °C": {"r²SCAN": -1.7, "r²SCAN+rVV10": -1.6, "PBEsol": -3.0, "HSE06": -0.9, "DD-PBE0": -1.0, "r²SCAN's_slowest_and_fastest_cells": [-5.8, 4.0]}}, "by_cell": {"cell 1": {"search": "10 paths that a learned potential proposed, 238 pulls (5 of them drawing together atoms of the film that had lost a bond) and 11 bands met 157 sites and 51 converged saddles, in 18,903 force calls, of which the last 4,232 gained little or nothing.", "r²SCAN": {"lowest_site": {"film's_bonds_changed": {"broken": {"B–N": 3}, "made": {"B–N": 2}}, "neighbours_Å": "N 1.90, B 2.06, N 2.10, B 2.23, N 2.28, N 2.41, B 2.50", "guest's_Bader_charge_e": 0.77, "cell's_moment_μB": 3.0, "guest's_Hirshfeld_moment_μB": 2.27, "highest_filled_level": {"over_the_film's_valence_edge_eV": 1.04, "share_on_the_guest": 0.31}, "lowest_empty_level": {"over_the_film's_valence_edge_eV": 2.3, "share_on_the_guest": 0.41}, "film's_strain_energy_eV": 2.23}, "highest_top": {"distance_from_the_lowest_site_Å": 3.9, "film's_bonds_changed_since_then": {"made": {"B–N": 1}}, "neighbours_Å": "B 2.10, N 2.27, B 2.60", "guest's_Bader_charge_e": 0.24, "cell's_moment_μB": 3.0, "guest's_Hirshfeld_moment_μB": 2.57, "highest_filled_level": {"over_the_film's_valence_edge_eV": 1.28, "share_on_the_guest": 0.54}, "film's_strain_energy_eV": -0.44, "atoms_within_3.6_Å_of_the_guest_xyz": "B -1.68 -0.59 -1.11; N -1.42 0.84 -1.55; N -0.81 -1.62 -1.72; B 0.41 2.56 0.22; N -1.07 2.48 0.32; B -1.81 2.16 -0.89; B -0.54 1.10 -2.71; B 0.05 -1.31 -2.86; N -2.96 -1.02 -0.52; N 1.32 2.56 1.34; N 0.96 2.92 -1.06; B -0.87 -2.98 -1.14; N 0.14 0.02 -3.37; B 3.14 -1.19 -1.15"}, "hops": [{"top_eV": 1.77, "neighbours_at_the_top_Å": "N 1.89, B 1.94, N 2.05, N 2.13", "next_site_eV": 1.58, "neighbours_there_Å": "N 1.90, N 2.09, B 2.21, N 2.21, B 2.69", "guest_moves_Å": 3.1, "film's_largest_move_Å": 0.3, "lesser_sites_passed": 1}, {"top_eV": 1.63, "neighbours_at_the_top_Å": "N 1.89, B 2.02, N 2.11, N 2.22, N 2.36", "next_site_eV": 0.43, "neighbours_there_Å": "N 1.98, N 2.14, N 2.15, N 2.19, B 2.26, B 2.29", "guest_moves_Å": 0.2, "film's_largest_move_Å": 1.3}, {"top_eV": 1.99, "top_is": "the highest point of a pull or a band, as no saddle converged", "neighbours_at_the_top_Å": "N 2.10, N 2.11, B 2.16, B 2.20, N 2.21, N 2.29", "next_site_eV": 1.65, "neighbours_there_Å": "N 1.88, N 1.96, B 2.08, N 2.24, N 2.39", "guest_moves_Å": 3.2, "film's_largest_move_Å": 0.2}, {"top_eV": 1.35, "neighbours_at_the_top_Å": "N 1.92, N 1.97, B 2.08, N 2.23, B 2.25", "next_site_eV": 1.45, "neighbours_there_Å": "B 2.06, N 2.16, N 2.26, B 2.32, N 2.32, B 2.39, N 2.53", "guest_moves_Å": 1.5, "film's_largest_move_Å": 0.3}, {"top_eV": 2.17, "neighbours_at_the_top_Å": "B 2.10, N 2.27, B 2.60", "next_site_eV": 0.43, "neighbours_there_Å": "N 1.98, N 2.14, N 2.15, N 2.19, B 2.26, B 2.29", "guest_moves_Å": 6.5, "film's_largest_move_Å": 0.2, "lesser_sites_passed": 7}, {"top_eV": 1.84, "neighbours_at_the_top_Å": "B 2.06, N 2.16, N 2.20, N 2.23, B 2.26, N 2.27, N 2.55", "next_site_eV": 1.82, "neighbours_there_Å": "B 2.04, N 2.14, N 2.20, N 2.26, N 2.29, B 2.36, B 2.41", "guest_moves_Å": 2.0, "film's_largest_move_Å": 0.1}], "film's_bonds_changed_at_the_end": {"made": {"B–N": 1}}, "lasting_change_in_the_film_eV": 0.0}}, "cell 3": {"search": "9 paths that a learned potential proposed, 411 pulls (39 of them drawing together atoms of the film that had lost a bond) and 12 bands met 191 sites and 35 converged saddles, in 19,768 force calls, of which the last 3,931 gained little or nothing.", "r²SCAN": {"lowest_site": {"film's_bonds_changed": {"broken": {"B–N": 5}, "made": {"B–N": 5}}, "neighbours_Å": "N 1.92, B 2.13, N 2.15, N 2.17, N 2.22", "guest's_Bader_charge_e": 0.82, "cell's_moment_μB": 1.0, "guest's_Hirshfeld_moment_μB": 1.87, "highest_filled_level": {"over_the_film's_valence_edge_eV": 1.04, "share_on_the_guest": 0.77}, "film's_strain_energy_eV": -1.44}, "highest_top": {"distance_from_the_lowest_site_Å": 9.2, "film's_bonds_changed_since_then": "none", "neighbours_Å": "N 2.00, B 2.00, N 2.12", "guest's_Bader_charge_e": 0.76, "cell's_moment_μB": 3.0, "guest's_Hirshfeld_moment_μB": 1.88, "lowest_empty_level": {"over_the_film's_valence_edge_eV": 1.46, "share_on_the_guest": 0.69}, "film's_strain_energy_eV": -1.2, "atoms_within_3.6_Å_of_the_guest_xyz": "N -1.20 1.56 -0.37; B -0.22 -1.42 -1.39; N 0.95 -1.82 -0.55; B -1.46 1.42 1.15; N -1.54 -1.71 -0.91; B 0.82 -2.19 0.89; B -0.19 2.54 -0.88; N 0.02 -0.77 -2.72; N -0.50 2.10 2.00; N -0.48 -2.64 1.23; B -1.45 -2.70 0.18; B -2.57 1.40 -0.99; N 2.12 0.52 -2.29; B 1.87 1.84 -1.77; N -2.72 0.75 1.60; N 1.83 -1.93 1.95; N -3.24 0.13 -0.81; B -2.82 -1.11 -1.45; N 0.58 2.50 -2.19; B 1.09 0.07 -3.23; B 1.79 -2.44 -1.61; N 0.30 3.44 0.09; B 0.39 3.13 1.46; B 3.07 -0.34 -1.65"}, "hops": [{"top_eV": 0.88, "neighbours_at_the_top_Å": "N 1.83, B 2.00, N 2.09, N 2.14", "next_site_eV": 0.42, "neighbours_there_Å": "N 1.89, N 2.12, N 2.22, B 2.33, N 2.37", "guest_moves_Å": 3.2, "film's_largest_move_Å": 0.2, "lesser_sites_passed": 2}, {"top_eV": 0.86, "top_is": "the highest point of a pull or a band, as no saddle converged", "neighbours_at_the_top_Å": "N 1.90, N 2.07, B 2.21", "next_site_eV": 0.66, "guest_moves_Å": 1.9, "film's_largest_move_Å": 0.2}, {"top_eV": 0.88, "neighbours_at_the_top_Å": "N 2.07, N 2.07, N 2.18, B 2.18, B 2.37, N 2.50", "next_site_eV": 0.69, "neighbours_there_Å": "N 2.00, N 2.00, N 2.26, B 2.32, N 2.32, N 2.34, B 2.38", "guest_moves_Å": 1.0, "film's_largest_move_Å": 0.2}, {"top_eV": 2.22, "neighbours_at_the_top_Å": "B 2.01, N 2.06, N 2.11, B 2.15", "next_site_eV": 1.74, "neighbours_there_Å": "N 2.07, N 2.14, B 2.17, N 2.17, B 2.20, N 2.38, B 2.62", "guest_moves_Å": 3.2, "film's_largest_move_Å": 0.2, "lesser_sites_passed": 1}, {"top_eV": 2.22, "neighbours_at_the_top_Å": "N 2.05, B 2.10, B 2.30, N 2.30, N 2.33, N 2.35", "next_site_eV": 1.75, "neighbours_there_Å": "N 2.08, N 2.11, N 2.19, N 2.21, B 2.26", "guest_moves_Å": 2.1, "film's_largest_move_Å": 0.2}, {"neighbours_at_the_top_Å": "N 2.00, B 2.00, N 2.12", "next_site_eV": 2.22, "neighbours_there_Å": "B 2.07, N 2.10, N 2.22, B 2.23, N 2.32", "guest_moves_Å": 4.7, "film's_largest_move_Å": 0.2, "lesser_sites_passed": 3}], "film's_bonds_changed_at_the_end": "none", "lasting_change_in_the_film_eV": 0.0}}}, "doubts": ["Some of these results are doubtful; see the notes after them."], "notes_on_the_results": {"doubts": ["At the highest top in cell 1, the state in PBEsol has a moment of about 1 μB, but the structure was found with 3.", "At the highest top in cell 1, the program questions the state or energy in PBEsol (changed_orbitals).", "At the lowest site in cell 2, in r²SCAN, r²SCAN+rVV10, PBEsol, HSE06 and DD-PBE0, much of the spin lies in the film, away from the guest.", "At the lowest site in cell 2, the state in r²SCAN, r²SCAN+rVV10, PBEsol, HSE06 and DD-PBE0 has a moment of about 1 μB, but the structure was found with 3.", "At the highest top in cell 2, in r²SCAN, r²SCAN+rVV10, PBEsol, HSE06 and DD-PBE0, much of the spin lies in the film, away from the guest.", "At the highest top in cell 2, the state in PBEsol has a moment of about 1 μB, but the structure was found with 3.", "At the lowest site in cell 3, in r²SCAN, r²SCAN+rVV10, PBEsol, HSE06 and DD-PBE0, much of the spin lies in the film, away from the guest.", "At the lowest site in cell 3, the state in r²SCAN, r²SCAN+rVV10, PBEsol, HSE06 and DD-PBE0 has a moment of about 1 μB, but the structure was found with 3.", "At the highest top in cell 3, in r²SCAN, r²SCAN+rVV10, PBEsol, HSE06 and DD-PBE0, much of the spin lies in the film, away from the guest.", "At the highest top in cell 3, the state in PBEsol has a moment of about 1 μB, but the structure was found with 3."]}, "run_times": ["further relaxations at one charge, in r²SCAN at the searches' cutoff, in our DFT code, 3 runs (133 atoms): 3,895 to 9,121 s each on 16 vCPUs (AMD EPYC, AMD EPYC 9755, Intel Xeon).", "a stretch of the search for hops, in r²SCAN at the searches' cutoff, in our DFT code, 7 runs (133 atoms): 4,664 to 8,865 s each on 16 vCPUs (AMD EPYC, Intel Xeon).", "searches for saddles and their ends with a learned potential, and not DFT, 6 runs (133 atoms): 371 to 765 s each on one shared H100.", "saddles from proposed paths, in r²SCAN at the searches' cutoff, in our DFT code, 2 runs (133 atoms): 12,295 to 15,378 s each on 16 vCPUs (AMD EPYC, Intel Xeon).", "a stretch of the search for hops, in r²SCAN at the searches' cutoff, in our DFT code, 3 runs (133 atoms): 1,436 to 3,282 s each on one H100.", "bands that could complete a lower chain, in r²SCAN at the searches' cutoff, in our DFT code, 2 runs (133 atoms): 67 to 84 s each on one H100.", "single points in r²SCAN, with the search for lower states, in our DFT code, 12 runs (132 to 133 atoms): 68 to 1,562 s each on 8 vCPUs (AMD EPYC, Intel Xeon).", "single points in r²SCAN, then r²SCAN+rVV10, then PBEsol, with the search for lower states, in our DFT code, 8 runs (133 atoms): 134 to 825 s each on 8 vCPUs (AMD EPYC, Intel Xeon).", "single points in HSE06, then DD-PBE0, with the search for lower states, in our DFT code, 5 runs (133 atoms): 32 to 52 s each on one H100.", "single points in HSE06, then DD-PBE0, with the search for lower states, in our DFT code, 3 runs (133 atoms): 525 to 608 s each on 16 vCPUs (AMD EPYC, Intel Xeon).", "relaxations of the film with the guest taken out, in r²SCAN at the searches' cutoff, in our DFT code, 3 runs (132 atoms): 439 to 811 s each on 4 vCPUs (Intel Xeon).", "saddles from proposed paths, in r²SCAN at the searches' cutoff, in our DFT code (133 atoms): 765 s on one H100."]}